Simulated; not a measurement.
{"formula": "TiTaWRh", "space_group": "P4mm", "property": "Bader charges", "method": {"name": "r²SCAN, with Bader's analysis of the density", "program": "our DFT code", "known_error": "In our tests on over 100 crystals, our DFT code's and VASP's mean charges of an element differed by 0.01 e in the median, and by about 0.3 e at most, in perchlorates, where our DFT code's match a calculation with all the electrons."}, "notes": ["A Bader charge is not an oxidation state: in a salt it's usually smaller, and in an alloy it also counts how the atoms share the space.", "Our own script averages the atoms' charges, and gives any maximum of the density on a bond between two like atoms of a non-metal or metalloid to those atoms.", "Electrons between the atoms, as in an electride, count as an atom's unless the density has a maximum there.", "The values leave out spin–orbit coupling."], "values": {"mean_charges_e": {"Ti": 1.32, "Ta": 0.96, "W": -0.95, "Rh": -1.33}, "mean_basin_volumes_Å3": {"Ti": 9.8, "Ta": 14.1, "W": 19.7, "Rh": 19.7}}, "structure": {"cell": {"a": 3.171, "c": 6.301}, "sites": [["Ti", "1a", 0, 0, 0], ["Ta", "1a", 0, 0, 0.4931], ["W", "1b", 0.5, 0.5, 0.2443], ["Rh", "1b", 0.5, 0.5, 0.7496]], "relaxed_in": "r²SCAN", "starting_structure": "a calculated one from the Alexandria database"}, "ground_state": {"method": "r²SCAN", "program": "our DFT code", "energy_above_hull_meV_per_atom": 56, "magnetic_order": "none"}, "run_times": {"this_property": ["Our DFT code, r²SCAN single point with Bader charges (4 atoms, 3,150 k-points): 22 s on 4 vCPUs (AMD EPYC)."]}}